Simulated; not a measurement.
{"material": "Pnnm NiSb₂(010) on P-3m1 Ta₂C(0001)", "family": "joints between two conductors", "design": {"substrate": "Ta2C", "film": "NiSb2", "fit": 1}, "method": "One abrupt interface between two stoichiometric slabs in vacuum, at 0 K, with the film strained to the substrate. Indices are on the axes of each space group's standard setting. Each crystal was relaxed beforehand in r²SCAN+rVV10 in VASP. The learned potential PET-MAD ranked its faces and endings, and with D3 chose the arrangement, and but for magnetic metals and some other magnets set the film's thinning and inner displacements and each slab's far face, which DFT holds as they are. r²SCAN+rVV10 in our DFT code (PAW, 480 eV, dipole correction) relaxed up to 6 Å on each side of the interface, and the same atoms of each slab alone, for up to three pairs of endings. The values are those of the pair with the highest work of separation less the cost of its two cuts, which is the potential's less what the bare slabs gain in DFT.", "check_against_measurements": {"summary": "The works were compared with published values for 30 pairs. The 6 pairs of solid elements, whose values rest on estimated surface energies, were 0.27 J/m² off (root mean square), but the 24 of a metal on a carbide, nitride or boride, mostly measured as liquid drops and then raised by 28% (the median by which the solid metals' calculated surface energies exceed their liquids' measured surface tensions), were 1.3 J/m² too high on average, and their differences hardly beat predicting none (1.15 against 1.26 J/m²). The work functions of 41 faces, nearly all of elements, were 0.31 eV off, and 0.11 eV too low on average. Works between other compounds, and the distance, are unchecked. About a fifth of the library was added after this comparison: most of its magnets, ordered alloys and semimetals, every crystal of over 24 atoms, and those with Pr, Nd or a noble gas.", "properties": {"work of separation": {"bar": "missed, with an error in a change of 1.18 J/m², against a bar of 0.45 and 1.44 for predicting no change", "least_change_taken_as_resolved": "1.45 J/m²"}, "contact potential": {"bar": "missed, with an error in a change of 0.41 eV, against a bar of 0.30 and 0.82 for predicting no change", "least_change_taken_as_resolved": "0.45 eV"}}}, "warnings": ["Nothing tests how far the two crystals would react in time, or whether this interface could be grown. Other faces, endings or oxygen contents can give very different values."], "caution": "Some of these results are doubtful; see the notes after them.", "substrate": {"formula": "Ta2C", "space_group": "P-3m1", "lattice_lengths_A": [3.103, 3.103, 4.935], "face": "(0001)", "cells_in_the_ending": 1, "outer_planes_before_relaxing": "Ta, C at 1.3 Å, Ta at 2.5 Å", "on_the_relaxed_bare_face": "each element's outermost atom lies at a depth of 0.0 Å for Ta and 1.2 Å for C", "bare_work_function_eV": 5.05}, "film": {"formula": "NiSb2", "space_group": "Pnnm", "lattice_lengths_A": [5.172, 6.294, 3.848], "face": "(010)", "cells_in_the_ending": 1, "outer_planes_before_relaxing": "Sb, Ni at 0.9 Å, Sb at 1.8 Å", "on_the_relaxed_bare_face": "each element's outermost atom lies at a depth of 0.0 Å for Sb and 1.1 Å for Ni", "note": "The lattice lengths are the unstrained crystal's, and the bare levels the strained film's.", "bare_work_function_eV": 4.68}, "fit": "5 cells of NiSb₂(010) on 12 of Ta₂C(0001), with [102] along [11-20], in 100.0 Å² and 168 atoms; the film is strained by +2.7% and −2.1% in the plane and −0.1% along its normal", "values": {"work_of_separation_J_per_m2": 2.85, "shortest_distance_across_A": 2.61, "contact_potential_eV": -0.37}, "standard_errors": {}, "definitions": {"work_of_separation_J_per_m2": "The energy to part the interface into two relaxed slabs, with the film still strained.", "shortest_distance_across_A": "The shortest distance between an atom of the substrate and one of the film.", "contact_potential_eV": "The film's work function less the substrate's, on the bare faces that join."}, "search": ["the learned potential PET-MAD, with D3's dispersion, relaxed 32 placings, and has a work of separation of 3.02 J/m² for this one", "Ta₂C ends, before relaxing and in one cell of its face, in Ta, C at 1.3 Å, Ta at 2.5 Å", "NiSb₂ ends, before relaxing and in one cell of its face, in Sb, Ni at 0.9 Å, Sb at 1.8 Å"], "other_endings": [], "bonding": "shortest distance across 2.61 Å (Ni–Ta, the film's atom first); contacts within 1.17 times their covalent radii and 0.7 Å of both atoms' shortest: Ni–Ta 11.0 per nm² at 2.61–3.31 Å, Sb–Ta 18.0 per nm² at 2.64–3.50 Å", "structure": {"cell_A": [[-9.308, 0.0, 0.0], [3.103, -10.748, 0.0], [0.0, 0.0, 40.32]], "symbols": "Ta C Ta Ta C Ta Ta C Ta Ta C Ta Ta C Ta Ta C Ta Ta C Ta Ta C Ta Ta C Ta Ta C Ta Ta C Ta Ta C Ta Ta C Ta Ta C Ta Ta C Ta Ta C Ta Ta C Ta Ta C Ta Ta C Ta Ta C Ta Ta C Ta Ta C Ta Ta C Ta Ta C Ta Ta C Ta Ta C Ta Ta C Ta Ta C Ta Ta C Ta Ta C Ta Ta C Ta Ta C Ta Ta C Ta Ta C Ta Ta C Ta Ta C Ta Sb Ni Sb Sb Ni Sb Sb Ni Sb Sb Ni Sb Sb Ni Sb Sb Ni Sb Sb Ni Sb Sb Ni Sb Sb Ni Sb Sb Ni Sb Sb Ni Sb Sb Ni Sb Sb Ni Sb Sb Ni Sb Sb Ni Sb Sb Ni Sb Sb Ni Sb Sb Ni Sb Sb Ni Sb Sb Ni Sb", "substrate_atoms": 108, "positions_from_the_learned_potential_A": [[-3.1, -7.16, 7.38], [-4.65, -8.06, 8.65], [-4.65, -6.27, 9.9], [-3.1, -7.17, 12.31], [-4.65, -8.06, 13.56], [-4.65, -6.27, 14.82], [-3.11, -7.16, 17.25], [-4.64, -8.06, 18.51], [-4.66, -6.3, 19.78], [-4.65, -4.47, 7.38], [-6.2, -5.37, 8.65], [-6.2, -3.58, 9.9], [-4.65, -4.48, 12.31], [-6.21, -5.37, 13.56], [-6.21, -3.58, 14.82], [-4.64, -4.48, 17.26], [-6.17, -5.38, 18.48], [-6.23, -3.6, 19.75], [-6.2, -1.79, 7.38], [-7.75, -2.68, 8.65], [-7.75, -0.89, 9.9], [-6.21, -1.79, 12.31], [-7.76, -2.69, 13.56], [-7.76, -0.9, 14.82], [-6.2, -1.79, 17.26], [-7.75, -2.66, 18.53], [-7.77, -0.92, 19.82], [0.0, -7.16, 7.38], [-1.55, -8.06, 8.65], [-1.55, -6.27, 9.9], [-0.0, -7.17, 12.31], [-1.55, -8.06, 13.56], [-1.55, -6.27, 14.82], [-0.01, -7.17, 17.19], [-1.55, -8.04, 18.46], [-1.46, -6.22, 19.65], [-1.55, -4.47, 7.38], [-3.1, -5.37, 8.65], [-3.1, -3.58, 9.9], [-1.55, -4.48, 12.31], [-3.1, -5.37, 13.56], [-3.1, -3.58, 14.82], [-1.56, -4.47, 17.23], [-3.11, -5.37, 18.54], [-3.1, -3.59, 19.78], [-3.1, -1.79, 7.38], [-4.65, -2.68, 8.65], [-4.65, -0.89, 9.9], [-3.1, -1.79, 12.31], [-4.65, -2.69, 13.56], [-4.65, -0.9, 14.82], [-3.11, -1.81, 17.24], [-4.65, -2.69, 18.5], [-4.63, -0.86, 19.68], [-1.55, -9.85, 7.38], [-3.1, -10.74, 8.65], [-3.1, -8.95, 9.9], [-1.55, -9.85, 12.31], [-6.21, 0.0, 13.56], [-3.1, -8.96, 14.82], [-1.57, -9.86, 17.23], [-6.23, -0.02, 18.53], [-3.06, -8.97, 19.74], [-6.2, -7.16, 7.38], [1.56, -8.06, 8.65], [1.56, -6.27, 9.9], [-6.21, -7.17, 12.31], [1.55, -8.06, 13.56], [1.55, -6.27, 14.82], [-6.19, -7.18, 17.22], [1.51, -8.08, 18.41], [1.56, -6.3, 19.59], [-7.76, -4.47, 7.38], [0.0, -5.37, 8.65], [0.01, -3.58, 9.9], [-7.76, -4.48, 12.31], [-0.0, -5.37, 13.56], [-0.0, -3.58, 14.82], [-7.74, -4.45, 17.22], [0.05, -5.34, 18.42], [-0.02, -3.57, 19.76], [0.0, -1.79, 7.38], [-1.55, -2.68, 8.65], [-1.55, -0.89, 9.9], [-0.0, -1.79, 12.31], [-1.55, -2.69, 13.56], [-1.55, -0.9, 14.82], [0.0, -1.79, 17.25], [-1.57, -2.7, 18.5], [-1.55, -0.89, 19.7], [1.55, -9.85, 7.38], [0.0, -10.74, 8.65], [0.01, -8.95, 9.9], [1.55, -9.85, 12.31], [-3.1, 0.0, 13.56], [-0.0, -8.96, 14.82], [1.54, -9.87, 17.21], [0.0, -10.74, 18.46], [-0.04, -8.95, 19.72], [-4.65, -9.85, 7.38], [-6.2, -10.74, 8.65], [-6.2, -8.95, 9.9], [-4.65, -9.85, 12.31], [0.0, 0.0, 13.56], [-6.21, -8.96, 14.82], [-4.66, -9.86, 17.27], [0.0, -0.02, 18.52], [-6.29, -8.95, 19.68], [-2.34, -3.24, 32.94], [-1.5, -1.15, 31.83], [-3.99, -0.89, 31.32], [-0.76, -2.13, 29.72], [-4.56, -0.11, 28.88], [-2.15, -0.26, 28.02], [-2.1, -3.49, 26.57], [-1.46, -1.18, 25.84], [-3.74, -1.02, 24.77], [-0.65, -2.11, 22.21], [-1.29, -10.64, 22.24], [1.35, -9.95, 22.01], [0.76, -7.54, 32.94], [-7.71, -5.45, 31.83], [-0.88, -5.19, 31.32], [-6.97, -6.43, 29.72], [-1.46, -4.41, 28.88], [0.95, -4.56, 28.02], [0.93, -7.81, 26.63], [-7.71, -5.5, 25.79], [-0.77, -5.29, 24.75], [-7.04, -6.84, 23.77], [-1.36, -4.57, 22.12], [1.27, -4.86, 21.93], [-8.55, -1.09, 32.94], [-4.61, -9.75, 31.83], [2.22, -9.49, 31.32], [-3.86, -10.72, 29.72], [1.64, -8.71, 28.88], [-5.25, -8.86, 28.02], [-8.34, -1.46, 26.54], [-4.49, -9.9, 25.79], [2.44, -9.77, 24.94], [-6.78, -0.22, 23.45], [0.71, -7.45, 21.76], [-4.86, -8.91, 21.96], [-5.44, -5.39, 32.94], [-4.61, -3.3, 31.83], [-7.09, -3.04, 31.32], [-3.86, -4.28, 29.72], [-7.67, -2.26, 28.88], [-5.25, -2.41, 28.02], [-5.3, -5.55, 26.69], [-4.54, -3.31, 25.73], [-6.94, -3.27, 24.76], [-3.67, -4.38, 23.54], [-7.39, -2.42, 22.17], [-4.86, -2.41, 21.93], [-2.34, -9.69, 32.94], [-1.5, -7.6, 31.83], [-3.99, -7.34, 31.32], [-0.76, -8.57, 29.72], [-4.56, -6.56, 28.88], [-2.15, -6.71, 28.02], [-2.07, -10.0, 26.58], [-1.46, -7.6, 25.78], [-3.9, -7.53, 25.15], [-0.93, -8.48, 23.5], [-4.73, -6.6, 22.98], [-2.6, -6.87, 21.94]], "relaxed_positions_A": [[-3.1, -7.16, 7.38], [-4.65, -8.06, 8.65], [-4.65, -6.27, 9.9], [-3.1, -7.17, 12.31], [-4.65, -8.06, 13.56], [-4.65, -6.27, 14.82], [-3.11, -7.17, 17.28], [-4.65, -8.07, 18.52], [-4.69, -6.28, 19.78], [-4.65, -4.47, 7.38], [-6.2, -5.37, 8.65], [-6.2, -3.58, 9.9], [-4.65, -4.48, 12.31], [-6.21, -5.37, 13.56], [-6.21, -3.58, 14.82], [-4.64, -4.49, 17.28], [-6.18, -5.38, 18.48], [-6.22, -3.6, 19.78], [-6.2, -1.79, 7.38], [-7.75, -2.68, 8.65], [-7.75, -0.89, 9.9], [-6.21, -1.79, 12.31], [-7.76, -2.69, 13.56], [-7.76, -0.9, 14.82], [-6.21, -1.8, 17.28], [-7.75, -2.67, 18.54], [-7.76, -0.91, 19.81], [0.0, -7.16, 7.38], [-1.55, -8.06, 8.65], [-1.55, -6.27, 9.9], [0.0, -7.17, 12.31], [-1.55, -8.06, 13.56], [-1.55, -6.27, 14.82], [-0.01, -7.18, 17.23], [-1.56, -8.04, 18.5], [-1.48, -6.2, 19.69], [-1.55, -4.47, 7.38], [-3.1, -5.37, 8.65], [-3.1, -3.58, 9.9], [-1.55, -4.48, 12.31], [-3.1, -5.37, 13.56], [-3.1, -3.58, 14.82], [-1.56, -4.49, 17.26], [-3.12, -5.39, 18.54], [-3.09, -3.59, 19.8], [-3.1, -1.79, 7.38], [-4.65, -2.68, 8.65], [-4.65, -0.89, 9.9], [-3.1, -1.79, 12.31], [-4.65, -2.69, 13.56], [-4.65, -0.9, 14.82], [-3.11, -1.82, 17.26], [-4.65, -2.69, 18.52], [-4.62, -0.86, 19.73], [-1.55, -9.85, 7.38], [-3.1, -10.74, 8.65], [-3.1, -8.95, 9.9], [-1.55, -9.85, 12.31], [-6.21, 0.0, 13.56], [-3.1, -8.96, 14.82], [-1.57, -9.87, 17.26], [-6.22, -0.03, 18.53], [-3.08, -8.99, 19.75], [-6.2, -7.16, 7.38], [1.56, -8.06, 8.65], [1.56, -6.27, 9.9], [-6.21, -7.17, 12.31], [1.55, -8.06, 13.56], [1.55, -6.27, 14.82], [-6.19, -7.19, 17.24], [1.52, -8.09, 18.43], [1.57, -6.3, 19.64], [-7.76, -4.47, 7.38], [0.0, -5.37, 8.65], [0.01, -3.58, 9.9], [-7.76, -4.48, 12.31], [0.0, -5.37, 13.56], [0.0, -3.58, 14.82], [-7.74, -4.47, 17.25], [0.04, -5.36, 18.45], [-0.02, -3.57, 19.77], [0.0, -1.79, 7.38], [-1.55, -2.68, 8.65], [-1.55, -0.89, 9.9], [0.0, -1.79, 12.31], [-1.55, -2.69, 13.56], [-1.55, -0.9, 14.82], [0.0, -1.81, 17.27], [-1.57, -2.71, 18.51], [-1.56, -0.91, 19.73], [1.55, -9.85, 7.38], [0.0, -10.74, 8.65], [0.01, -8.95, 9.9], [1.55, -9.85, 12.31], [-3.1, 0.0, 13.56], [0.0, -8.96, 14.82], [1.54, -9.89, 17.24], [-0.0, -10.76, 18.48], [-0.03, -8.94, 19.73], [-4.65, -9.85, 7.38], [-6.2, -10.74, 8.65], [-6.2, -8.95, 9.9], [-4.65, -9.85, 12.31], [0.0, 0.0, 13.56], [-6.21, -8.96, 14.82], [-4.65, -9.87, 17.28], [-0.0, -0.03, 18.51], [-6.28, -8.97, 19.69], [-2.38, -3.23, 33.01], [-1.54, -1.14, 31.9], [-4.03, -0.89, 31.39], [-0.8, -2.12, 29.79], [-4.61, -0.11, 28.96], [-2.19, -0.25, 28.1], [-2.13, -3.5, 26.65], [-1.47, -1.19, 25.93], [-3.73, -1.03, 24.85], [-0.66, -2.14, 22.23], [-1.31, -10.71, 22.5], [1.31, -9.97, 22.02], [0.72, -7.53, 33.01], [-7.75, -5.44, 31.9], [-0.93, -5.18, 31.39], [-7.01, -6.42, 29.79], [-1.5, -4.41, 28.96], [0.91, -4.55, 28.1], [0.93, -7.85, 26.69], [-7.74, -5.51, 25.86], [-0.78, -5.28, 24.82], [-7.05, -6.82, 23.84], [-1.39, -4.6, 22.13], [1.28, -4.86, 21.97], [-8.59, -1.08, 33.01], [-4.65, -9.74, 31.9], [2.18, -9.48, 31.39], [-3.91, -10.72, 29.79], [1.6, -8.7, 28.96], [-5.3, -8.85, 28.1], [-8.36, -1.45, 26.62], [-4.5, -9.89, 25.86], [2.44, -9.78, 24.98], [-6.83, -0.16, 23.47], [0.7, -7.45, 21.81], [-4.91, -8.81, 21.99], [-5.49, -5.38, 33.01], [-4.65, -3.29, 31.9], [-7.13, -3.04, 31.39], [-3.91, -4.27, 29.79], [-7.71, -2.26, 28.96], [-5.3, -2.4, 28.1], [-5.33, -5.57, 26.75], [-4.56, -3.29, 25.81], [-6.95, -3.25, 24.85], [-3.7, -4.38, 23.64], [-7.4, -2.42, 22.21], [-4.86, -2.44, 21.96], [-2.38, -9.68, 33.01], [-1.54, -7.59, 31.9], [-4.03, -7.33, 31.39], [-0.8, -8.57, 29.79], [-4.61, -6.55, 28.96], [-2.19, -6.7, 28.1], [-2.08, -10.0, 26.65], [-1.46, -7.6, 25.88], [-3.89, -7.53, 25.2], [-0.92, -8.48, 23.6], [-4.73, -6.57, 23.07], [-2.61, -6.92, 21.97]], "largest_force_eV_per_A": 0.022}, "notes_on_the_results": {"warnings": ["The joined cell has rearranged, moving an atom of Ni in NiSb₂ by 1.8 Å, and another search could end elsewhere."]}, "run_times": ["structure search with the learned potential PET-MAD and D3 (168 atoms): 258 s on 16 vCPUs (AMD EPYC).", "r²SCAN+rVV10 relaxation of a slab in our DFT code, 3 runs (60 to 168 atoms): 131 to 644 s each on 16 vCPUs (Intel Xeon).", "r²SCAN+rVV10 single point of a slab in our DFT code (168 atoms): 452 s on 60 vCPUs (AMD EPYC).", "r²SCAN+rVV10 single point of a slab in our DFT code, 2 runs (60 to 108 atoms): 152 to 173 s each on 16 vCPUs (Intel Xeon)."]}